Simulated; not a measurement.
{"formula": "SrB6", "space_group": "Pm-3m", "property": "relaxed structure and ground state", "method": {"name": "PBEsol", "program": "VASP 6.6.1", "in_general": "The crystal is relaxed with density functional theory in VASP, a plane-wave PAW code, using PBEsol, a GGA functional, with spin. DFT starts from a learned potential's guess (PET-MAD or PET-OMat) where that lies near the starting structure, and from the starting structure too where the guess goes far. A few collinear magnetic orders are tried wherever a moment survives, and the relaxation keeps the starting symmetry unless such an order lowers it. All this is at 0 K, for perfectly ordered crystals, without zero-point energy, spin–orbit coupling, a Hubbard U or long-range dispersion forces. VASP gives the energies, forces and stresses, and our own optimiser moves the atoms and the cell, with the stress corrected for the finite cutoff."}, "values": {"volume_Å3_per_atom": 10.37, "density_g_per_cm3": 3.49, "formation_energy_eV_per_atom": -0.448, "band_gap_eV": 0.0, "magnetic_order": "none"}, "structure": {"cell": {"a": 4.172}, "sites": [["Sr", "1a", 0, 0, 0], ["B", "6f", 0.2027, 0.5, 0.5]], "relaxed_in": "PBEsol", "starting_structure": "a measured one from the Crystallography Open Database", "before_relaxation": {"space_group": "Pm-3m", "cell": {"a": 4.19}, "sites": [["Sr", "1a", 0, 0, 0], ["B", "6f", 0.207, 0.5, 0.5]]}}, "measured": ["Measured at an unlisted temperature: a = 4.190 Å (Wyckoff, The Structure of Crystals, supplement to the second edition, 1935; COD 5910016). Cells that old were often given in kX units, and so may be 0.2% too short. The relaxed volume is 1.3% smaller. In the measured cell, the relaxed fractional coordinates put every atom within 0.02 Å of its measured place."], "notes_on_the_results": {"notes": ["Relaxed SrB₆: space group Pm-3m, 7 atoms in the primitive cell, 10.37 Å³ per atom, 3.49 g/cm³", "Neighbours: Sr has 24 B at 3.07 Å. B has 5 B (1 at 1.69 and 4 at 1.75 Å) and 4 Sr at 3.07 Å.", "Formation energy: −0.448 eV per atom, from fcc Sr (space group Fm-3m) and α-rhombohedral B (space group R-3m).", "Magnetism: no moments survive from a start with parallel spins.", "Band gap (PBEsol): none, as the valence and conduction bands overlap, by at least 0.06 eV. The density of states at the Fermi level, averaged over about 0.1 eV, is 0.03 per eV per atom."]}, "run_times": {"this_calculation": ["The learned potential PET-MAD, first guess at the structure, which DFT may not use (7 atoms): 11 s on 4 vCPUs (Intel Xeon).", "VASP, PBEsol single point, 2 runs (7 atoms): 8 s (256 k-points) and 12 s (54 k-points, spin-polarised, light settings) on 16 vCPUs.", "The learned potential PET-OMat, finite-difference Hessian to precondition DFT's relaxation, 2 runs (7 atoms): 10 to 12 s each on 4 vCPUs.", "VASP, PBEsol relaxation, 2 runs (7 atoms, 3 steps): 17 s (128 k-points) and 21 s (256 k-points) on 16 vCPUs (Intel Xeon).", "VASP, PBEsol single point with band energies (7 atoms, 256 k-points, bands at 320 k-points): 39 s on 16 vCPUs (AMD EPYC).", "Together these used 28 vCPU-minutes."]}}